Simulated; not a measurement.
{"formula": "RuRhPt6", "space_group": "C2/m", "property": "magnetocrystalline anisotropy and orbital moments", "method": {"name": "r²SCAN with spin–orbit coupling, in the projected form, by second variation, summed by tetrahedra, without the spins' canting", "program": "dft", "known_error": "On 20 ferromagnetic metals in our tests, given their measured structures and orders, it had the measured easy direction for 16 and the anisotropy constant within a factor of two for 10, but another order can reverse its sign. r²SCAN has no unique form for spins that can tilt. On 60 random magnets with small cells, in the DFT code but with smearing, older PAW data and coarser k-meshes, the spin–orbit part in its multicollinear form, which we trust less, differed from the projected form's by a median of 21%, and had the other sign for 6."}, "notes": ["The anisotropy field is 2K/M, the magnetic hardness is √(K/μ₀M²), and the bound on the energy product is for a coercivity as large as that field.", "With so heavy an element, second variation can be a third off a self-consistent result.", "The anisotropy is for 0 K, and includes the dipolar energy. We haven't tested the orbital moments against measurements.", "An element's sites are numbered as they come in the structure.", "The remaining notes are on the crystal's structure and ground state.", "The magnetic orders were compared without spin–orbit coupling, which is strong on Ru, and can change which is lowest.", "r²SCAN can give a metal moments that are too large, or that the real one lacks, and can choose the wrong order."], "structure": {"cell": {"a": 8.772, "b": 3.899, "c": 7.795, "beta": 116.42}, "sites": [["Ru", "2a", 0, 0, 0], ["Rh", "2c", 0, 0, 0.5], ["Pt", "4i", 0.2498, 0, 0.8756], ["Pt", "4i", 0.2505, 0, 0.3746], ["Pt", "4i", 0.4989, 0, 0.7529]], "relaxed_in": "r²SCAN", "starting_structure": "a calculated one from the Alexandria database"}, "values": {"anisotropy_constant_MJ_per_m3": 1.29, "anisotropy_energy_meV_per_magnetic_atom": 0.48, "easy_axis": "b", "hard_axis": "[301]", "direction_is_clear_of_the_k_point_error": true, "anisotropy_field_T": 11, "magnetic_hardness_parameter": 4.41, "bound_on_the_energy_product_kJ_per_m3": 17, "spin_magnetisation_T": 0.29, "orbital_moments_μB": {"spins along b": {"Ru": 0.105, "Rh": 0.043, "Pt1": 0.009, "Pt2": 0.028, "Pt3": 0.012}, "spins along [0.15 0 1]": {"Ru": 0.1, "Rh": 0.05, "Pt1": 0.004, "Pt2": 0.033, "Pt3": 0.013}}}, "ground_state": {"method": "r²SCAN", "program": "dft", "energy_above_hull_meV_per_atom": 16, "magnetic_order": "ferromagnetic"}, "notes_on_the_results": {"notes": ["Spin–orbit coupling is added to the collinear state by second variation. In r²SCAN the spin moments within atomic spheres are Ru 1.19, Rh 0.65, Pt1 0.22, Pt2 0.26, Pt3 0.11 μB. The magnetic atoms are taken to be those of Ru and Rh.", "The easiest direction is b. Spins along [0.15 0 1] cost 0.48 meV per magnetic atom more, and along [301], the hardest, 1.51. The barrier between the first two is K = 1.29 MJ/m³, to within about 0.23 from the k-points and how they are summed.", "In meV per magnetic atom, the energy along [0.15 0 1] less that along b is made of +0.352 from spin–orbit coupling in second variation with smearing, +0.129 from removing the smearing and +0.000 from the dipolar fields between the atoms (without a sample's shape). Half the change in each element's spin–orbit energy is Ru −0.266, Rh +0.095, Pt +0.595. That splits what two elements cause together equally between them, and would add up to the first part if second order were exact.", "Orbital moments are means over a site's atoms, projected on orthogonalised (Löwdin) atomic orbitals, in second variation, and positive where parallel to the atom's spin.", "The dipolar part is summed over the spin density of the run without spin–orbit coupling. It leaves out each atom's field on itself, taking an atom to be all the points that lie nearest to it.", "In its projected form, r²SCAN sees the spin density only along the direction that is being tested, so a tilt of the spins away from that direction has no exchange field. Symmetry lets the spins cant when they lie along some of these directions. The projected form leaves out the energy of that canting, which can exceed the whole anisotropy, and reverse its sign.", "The finest k-mesh has 10,125 points. The directions' energies are summed on it by tetrahedra, which have no smearing but converge more slowly with the k-mesh. The density, the spin and orbital moments and the elements' shares have a Gaussian smearing of 0.1 eV. The PAW data and the cutoff, of 627 eV, are the defaults of the DFT code."]}, "run_times": {"this_property": ["r²SCAN single point (8 atoms, 375 k-points, spin-polarised): 37 s on 8 vCPUs (Intel Xeon).", "NumPy and SciPy, dipolar sum over the spin density: 4 s on 8 vCPUs (Intel Xeon).", "r²SCAN single point with force-theorem magnetic anisotropy, continued from the converged state, 2 runs (8 atoms, 375 k-points, spin-polarised): 5.5 min (3,000-point k-mesh for the non-self-consistent bands) and 14 min (10,125-point k-mesh for the non-self-consistent bands) on 8 vCPUs (Intel Xeon).", "Together these used 2.6 vCPU-hours."]}}